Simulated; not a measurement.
{"formula": "Zr6CoNi", "space_group": "Amm2", "property": "optical response and colour of a metal", "method": {"name": "r²SCAN", "program": "dft", "known_error": "In our tests on 21 metals, its reflectance near 633 nm missed the measured one by 4 percentage points in the median, but by 19 to 28 in copper, TiN and AuAl₂, and in an earlier test by 38 in VN."}, "notes": ["The spectrum is that of independent particles, without local fields or spin–orbit coupling. The free electrons' damping isn't calculated, but taken as 0.1 eV. The transitions between bands are smeared by 0.1 eV, and their lifetimes, which would smooth peaks and dips, are left out.", "A reflectance is a flat surface's at normal incidence, and the colour is that of its mirror reflection in daylight. They and ε are means over polarisations. The film is free-standing and has that mean ε, and the sunlight is AM1.5G. The sphere is far smaller than the wavelength, and a value for a range is a mean over photon energy.", "The lowest plasmon is taken as the first energy at which ε₁ rises through zero with an ε₂ under 2, or under 5 if that zero is sharp. The strongest peak of energy loss can lie far higher. Over 8 eV ε₁ often grazes zero, so the plasmon can be many eV wide, and another zero could have counted. Its energy hasn't been tested against measurement.", "The remaining notes are on the crystal's structure and ground state.", "r²SCAN puts the magnetic metals Cr, Fe and Co too low in energy beside many of their compounds, so one that has been made can seem unstable, most of all where that element is among its competing phases."], "values": {"unscreened_plasma_energy_of_free_electrons_eV": 2.49, "least_unscreened_plasma_energy_over_polarisations_eV": 1.91, "polarisation_of_plasmon_and_onset": "along b", "lowest_plasmon_eV": 16.27, "interband_onset_eV": null, "reflectance_percent": {"450 nm": 56, "550 nm": 60, "633 nm": 60, "650 nm": 60}, "permittivity_at_633_nm": {"ε1": -2.7, "ε2": 26}, "interband_ε2": {"0.5 eV": 98, "0.75 eV": 65, "1 eV": 48, "1.25 eV": 41, "1.5 eV": 35, "2 eV": 25, "3 eV": 16, "5 eV": 9.2}, "plasmonic_quality_−ε1/ε2_at_633_nm": 0.11, "colour_CIELAB": {"L*": 82, "a*": -2, "b*": 3, "C*": 3}, "sunlight_absorbed_by_an_opaque_piece_percent": 37, "daylight_through_a_10_nm_film_percent": 18, "width_of_hyperbolic_range_eV": 0.0, "absorption_of_a_small_sphere_in_water_um2_per_um3": {"400 to 700 nm": 13, "700 to 1350 nm": 3.9}, "mean_interband_ε2_from_800_to_2500_nm": 53}, "structure": {"cell": {"a": 9.123, "b": 3.227, "c": 10.765}, "sites": [["Zr", "2a", 0, 0, 0], ["Zr", "2b", 0.5, 0, 0.1657], ["Zr", "4c", 0.1939, 0, 0.7207], ["Zr", "4c", 0.3024, 0, 0.4531], ["Co", "2a", 0, 0, 0.3097], ["Ni", "2b", 0.5, 0, 0.8618]], "relaxed_in": "r²SCAN", "starting_structure": "a calculated one from the Open Quantum Materials Database"}, "ground_state": {"method": "r²SCAN", "program": "dft", "energy_above_hull_meV_per_atom": 14, "magnetic_order": "none"}, "notes_on_the_results": {"notes": ["The free electrons' plasma energy is 2.49 eV (1.9 along a, 3.0 along b and 2.4 along c). The plasmon is given for light polarised along b, where the crystal conducts best. That polarisation's ε₁ first rises through zero at 0.87 eV, but with an ε₂ of 54 that is too damped to count as a plasmon. The lowest zero that is sharp, or has little loss, is the plasmon at 16.27 eV.", "For light polarised along b, the ε₂ of the transitions between bands is already over 1 at 0.3 eV, the lowest energy that is looked at, so no onset is given. A clear window, in which it stays under 1 just above the plasmon, is looked for only where the plasmon lies under 5 eV.", "At 633 nm, depending on the polarisation, it reflects 62% along a, 58% along b and 58% along c, a contrast of 4 points.", "The absorption of a small sphere of it in water has no strong, clear peak between 0.5 and 5 eV, but rises to 58 μm² per μm³ by 5 eV. The sphere's plasmon needs ε₁ near −3.5 and a small ε₂.", "From 0.88 eV to 1.33 eV, ε₁ is negative for one polarisation and positive for another, and that is the widest of several such stretches. But to count as hyperbolic it has to be larger in size than ε₂ in both, and no such range is 0.05 eV wide. Within that stretch it comes nearest at 1.16 eV, where ε is 4.0 + 41i along a, 0.86 + 48i along b and −6.7 + 41i along c."]}, "run_times": {"this_property": ["r²SCAN single point with independent-particle optics (8 atoms, 432 k-points, 86 empty bands, k·p interpolation between the k-points): 44 min on 4 vCPUs (AMD EPYC)."]}}